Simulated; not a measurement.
{"formula": "Sr2MnMoN4", "space_group": "Pmmn", "property": "relaxed structure and formation energy", "method": {"name": "r²SCAN", "program": "dft", "known_error": "On compounds other than oxides and halides in our tests, it missed measured formation enthalpies by 0.06 eV per atom and volumes by 1.6% on average. Its competing phases and elements may have used any of our builds. Put on one zero, their energies agreed within 0.13 meV per atom in nine of ten, but about one magnetic run in fifty ended in another state."}, "notes": ["A learned potential took the relaxation's first steps, and DFT finished it. No distortion of lower symmetry was looked for, except any that an order of spins or orbitals brings, so the crystal may be unstable against one.", "The hull is built from a list of measured and predicted phases of these elements, in the same method. Most of those were relaxed by a learned potential and then loosely by DFT, which in a few left the potential's cell as it was.", "In our tests the cohesive energies of 22 transition metals missed by 0.4 eV per atom on average, and a compound carries its elements' errors in proportion.", "A label such as N1 counts that element's sites, in the structure's order.", "Our list of phases has no other structure of this formula, so none was compared.", "r²SCAN can choose the wrong magnetic order, or give one to a crystal that really has none."], "caution": "Some of these results are doubtful; see the notes after them.", "structure": {"origin_choice": 2, "cell": {"a": 5.84, "b": 7.104, "c": 6.126}, "sites": [["Sr", "4e", 0.25, 0.0012, 0.2422], ["Mn", "2a", 0.25, 0.25, 0.7791], ["Mo", "2b", 0.25, 0.75, 0.8034], ["N", "4e", 0.25, 0.52, 0.6521], ["N", "4f", 0.5017, 0.25, 0.0083]], "relaxed_in": "r²SCAN", "before_relaxation": {"source": "a calculated one from the Alexandria database", "space_group": "Pmmn", "origin_choice": 2, "cell": {"a": 5.873, "b": 7.172, "c": 6.153}, "sites": [["Sr", "4e", 0.25, 0.0017, 0.2424], ["Mn", "2a", 0.25, 0.25, 0.7776], ["Mo", "2b", 0.25, 0.75, 0.8036], ["N", "4e", 0.25, 0.5188, 0.6528], ["N", "4f", 0.5003, 0.25, 0.0066]]}}, "values": {"formation_energy_eV_per_atom": -0.94, "energy_above_hull_meV_per_atom": 20, "cohesive_energy_eV_per_atom": 4.89, "band_gap_eV": 0.79, "gap_is_direct": false, "least_direct_gap_eV": 1.11, "density_g_per_cm3": 4.99, "volume_Å3_per_atom": 15.89, "magnetic_order": "antiferromagnetic", "kind_of_order_is_decided_in_this_method": true, "net_moment_μB_per_formula_unit": 0.0, "dimensions_of_bonding": 3, "is_polar": false, "nearest_neighbours_Å": {"Mo–N": 1.85, "Mn–N": 2.03, "Sr–N": 2.52}, "neighbours": {"Sr": "7 N at 2.52 to 2.99 Å", "Mn": "4 N (2 at 2.03 and 2 at 2.07 Å) [MnN₄, with angles of 93, 105 and 136°]", "Mo": "4 N (2 at 1.85 and 2 at 1.88 Å) [MoN₄ tetrahedron, angles 103 to 121°]", "N1": "1 Mo at 1.88 Å, 1 Mn at 2.07 Å (Mo–N–Mn 128°) and 3 Sr (1 at 2.52 and 2 at 2.99 Å)", "N2": "1 Mo at 1.85 Å, 1 Mn at 2.03 Å (Mo–N–Mn 175°) and 4 Sr (2 at 2.71 and 2 at 2.76 Å)"}, "shortest_distances_of_other_pairs_Å": {"Sr–Mo": 3.23, "Sr–Mn": 3.34, "Sr–Sr": 3.54, "Mn–Mo": 3.56}, "lowest_mixture_of_other_formulas": [{"formula": "Sr5Mo2N7", "space_group": "P-1", "share_of_atoms": 0.7, "formation_energy_eV_per_atom": -1.111, "structure_is_from": "the Materials Project"}, {"formula": "MnN", "space_group": "Fm-3m", "share_of_atoms": 0.2, "formation_energy_eV_per_atom": -0.587, "structure_is_from": "the Materials Project"}, {"formula": "MnMoN2", "space_group": "P6_3/mmc", "share_of_atoms": 0.1, "formation_energy_eV_per_atom": -0.646, "structure_is_from": "our own calculations"}], "energy_above_that_mixture_meV_per_atom": 20}, "notes_on_the_results": {"notes": ["In a separate calculation of its elastic constants at 0 K, a strain lowered the structure's energy, so it came out mechanically unstable. These values are for it undistorted.", "Through its 7 N, Sr shares edges with 6 Sr, 3 Mn and 3 Mo, and corners with 6 Sr, 1 Mn and 1 Mo. Through its 4 N, Mn shares edges with 6 Sr, and corners with 2 Sr and 4 Mo. Through its 4 N, Mo shares edges with 6 Sr, and corners with 2 Sr and 4 Mn.", "The formation energy is relative to fcc Sr (ferromagnetic in r²SCAN, unlike the real metal; the moments lower that metal by about 8 meV per Sr atom), antiferromagnetic δ-Mn (lower in r²SCAN than its usual form), bcc Mo and N₂ molecules.", "In rougher runs, whose k-points may differ, another magnetic order lies only 2.6 meV per Mn above the one that is given, and has a gap in r²SCAN that is about 0.4 eV wider.", "The band gap is indirect, from a point near k = (0.24, 0.5, 0.5) to a point near k = (0, 0, 0.21). The least direct gap lies at the zone-boundary point k = (0, 0.5, 0.5). Here k is in the reciprocal axes of the conventional cell.", "Without a U, the gap in r²SCAN of a compound with moments on an open d shell can be several times too narrow."]}, "run_times": {"relaxation_and_ground_state": ["The learned potential PET-OMat, first guess at the structure, which DFT may not use (16 atoms): 11 s on 4 vCPUs (AMD EPYC).", "r²SCAN single point, 7 runs (16 atoms, spin-polarised): from 13 s (36 k-points) to 25 s (72 k-points, light settings) on 4 vCPUs (AMD EPYC), summing to 2.1 min.", "r²SCAN single point, 11 runs (spin-polarised): from 11 s (32 atoms, 36 k-points, light settings) to 22 s (16 atoms, 150 k-points) on 16 vCPUs (AMD EPYC), summing to 2.6 min.", "r²SCAN relaxation, 2 runs (16 atoms, 72 k-points, spin-polarised, 6 steps): 14 to 18 s each on 16 vCPUs (AMD EPYC).", "r²SCAN single point with band energies, 3 runs (16 atoms, 150 k-points, spin-polarised): from 22 s (bands at 24 k-points) to 37 s (bands at 117 k-points) on 16 vCPUs (AMD EPYC), summing to 86 s.", "Together these used 83 vCPU-minutes."]}}